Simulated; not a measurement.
{"formula": "MgIn4", "space_group": "P4/mmm", "property": "optical response and colour of a metal", "method": {"name": "r²SCAN", "program": "dft", "known_error": "In our tests on 21 metals, its reflectance near 633 nm missed the measured one by 4 percentage points in the median, but by 19 to 28 in copper, TiN and AuAl₂, and in an earlier test by 38 in VN."}, "notes": ["The spectrum is that of independent particles, without local fields or spin–orbit coupling. The free electrons' damping isn't calculated, but taken as 0.1 eV. The transitions between bands are smeared by 0.1 eV, and their lifetimes, which would smooth peaks and dips, are left out.", "A reflectance is a flat surface's at normal incidence, and the colour is that of its mirror reflection in daylight. They and ε are means over polarisations. The film is free-standing and has that mean ε, and the sunlight is AM1.5G. The sphere is far smaller than the wavelength, and a value for a range is a mean over photon energy.", "The lowest plasmon is taken as the first energy at which ε₁ rises through zero with an ε₂ under 2, or under 5 if that zero is sharp. The strongest peak of energy loss can lie far higher. Over 8 eV ε₁ often grazes zero, so the plasmon can be many eV wide, and another zero could have counted. Its energy hasn't been tested against measurement."], "structure": {"cell": {"a": 4.559, "c": 23.765}, "sites": [["Mg", "2g", 0, 0, 0.2047], ["Mg", "2g", 0, 0, 0.4017], ["In", "1a", 0, 0, 0], ["In", "1c", 0.5, 0.5, 0], ["In", "2e", 0, 0.5, 0.5], ["In", "2h", 0.5, 0.5, 0.2049], ["In", "2h", 0.5, 0.5, 0.4017], ["In", "4i", 0, 0.5, 0.106], ["In", "4i", 0, 0.5, 0.3029]], "relaxed_in": "r²SCAN", "starting_structure": "a guess, made by putting other elements into another crystal's structure, and relaxing or resizing it with learned potentials"}, "values": {"unscreened_plasma_energy_of_free_electrons_eV": 7.56, "least_unscreened_plasma_energy_over_polarisations_eV": 7.13, "polarisation_of_plasmon_and_onset": "none, as they are those of the mean ε", "lowest_plasmon_eV": 11.25, "interband_onset_eV": null, "reflectance_percent": {"450 nm": 90, "550 nm": 91, "633 nm": 91, "650 nm": 91}, "permittivity_at_633_nm": {"ε1": -42, "ε2": 14}, "interband_ε2": {"0.5 eV": 175, "0.75 eV": 126, "1 eV": 103, "1.25 eV": 55, "1.5 eV": 29, "2 eV": 12, "3 eV": 4.2, "5 eV": 0.9}, "plasmonic_quality_−ε1/ε2_at_633_nm": 3.0, "colour_CIELAB": {"L*": 96, "a*": 0, "b*": 0, "C*": 0}, "sunlight_absorbed_by_an_opaque_piece_percent": 10, "daylight_through_a_10_nm_film_percent": 15, "width_of_hyperbolic_range_eV": 0.0, "absorption_of_a_small_sphere_in_water_um2_per_um3": {"400 to 700 nm": 3.5, "700 to 1350 nm": 0.78}, "mean_interband_ε2_from_800_to_2500_nm": 92}, "ground_state": {"method": "r²SCAN", "program": "dft", "energy_above_hull_meV_per_atom": 20, "magnetic_order": "none"}, "notes_on_the_results": {"notes": ["The free electrons' plasma energy is 7.56 eV (7.8 across c and 7.1 along c). With the transitions between bands, the lowest plasmon lies at 11.25 eV, where the mean ε₁ rises through zero and ε₂, with the free electrons' part, is 0.07.", "The mean ε₂ of the transitions between bands is already over 1 at 0.3 eV, the lowest energy that is looked at, so no onset is given. A clear window, in which it stays under 1 just above the plasmon, is looked for only where the plasmon lies under 5 eV.", "At 633 nm, depending on the polarisation, it reflects 90% across c and 93% along c, a contrast of 3 points.", "The absorption of a small sphere of it in water has no strong, clear peak between 0.5 and 5 eV, but rises to 76 μm² per μm³ by 5 eV. The sphere's plasmon needs ε₁ near −3.5 and a small ε₂."]}, "run_times": {"this_property": ["r²SCAN single point with independent-particle optics (20 atoms, 128 k-points, 64-point k-mesh for the optics, 267 bands, k·p interpolation between the k-points): 5.1 min on 4 vCPUs (AMD EPYC)."]}}